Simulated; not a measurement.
{"film": "amorphous In–Ga oxide (In:Ga = 1:2)", "defect": "one added F", "series": "Added F atoms in amorphous In–Ga oxide (In:Ga = 1:2), from site to site", "method": "Plane-wave PAW DFT in our DFT code, at the one k-point (¼, ¼, ¼) and at the film's own fixed lattice. r²SCAN found the structures, with the middle of a smooth cutoff at 330 eV in the searches and then at 540 eV. HSE06, DD-PBE0 and HISS are single points at those structures, at 510 eV. DD-PBE0 has 1/ε∞ = 0.284 of exact exchange, by the film's calculated ε∞, and HISS is a double range-separated hybrid. An even number of electrons was relaxed without spin, and then tested for a lower magnetic state in r²SCAN, but not in the hybrids. \"HSE06, relaxed\" is no single point, but has each structure converged again in HSE06. At each charge DFT relaxed starting structures about the site. Where a first round of those gave a form of the wanted sort, with an even number of electrons, a learned potential proposed more. The lowest form of that sort was taken, which needn't be the lowest in the cell. Where hops were searched, it then settled, step by step, into any lower minimum that it reaches with its charge kept, either over less than 0.2 eV or, if that minimum is no hop away, by a way no higher than its lowest hop. The film wasn't annealed about it. Only the ion F⁻ was searched, between the film's atoms or in the place of an O that it pushes out. The first starts lay within about 3.5 Å of the chosen O, and were followed wherever they relaxed to. A formation energy has the Fermi level at the same method's conduction edge, counts F from ½F₂ at rest, and has Kumagai and Oba's correction for a charge's images. The edges are from a 2×2×2 mesh through Γ. Electrons that spread over more than a quarter of the atoms are the band's, and give no value. Atoms' charges and spins, lengths and harmonic wavenumbers are r²SCAN's, the last with all but the defect's own atoms held. A free energy adds the ideal gases, those atoms' modes and an O₂'s spin states, less the chosen O's three modes for each O of the film that those atoms include or replace, and no other change in the film's vibrations or edges. To see whether the glass itself had relaxed, each of r²SCAN's forms was undone and relaxed, which can miss a gain. A form one hop away wasn't, and may include one. It's the end of a hop that was recorded, and others may end lower. In, Ga and Zn count as bonded to O, F or N within 2.65, 2.35 and 2.5 Å, and to Cl within 0.35 more. Two anions are bonded within 2.1 Å, or 2.3 with Cl. A metal's count of O leaves out an added O₂. Its bond to O is broken or made if it passes that length by 0.15 Å on both sides. Coordinates are in Å from the middle of the defect's anions, or from the O that has most of a lone hole, as are a form's distances to the chosen site and to other forms. The film's change leaves out any atom that is added or taken out, with its bonds.", "film's_making": "The film is modelled by 8 cubic, periodic and stoichiometric cells of 180 atoms, with no surface and no hydrogen of their own. A learned potential cooled each from a melt, at 10 K/ps from 1,900 to 700 K, at no pressure. r²SCAN relaxed the cells to zero pressure, though a cube keeps a shear stress of about 1 GPa, and aged them: it put a vacancy (neutral, and +2) or a proton at each O, or a hydride beside each metal atom, relaxed, undid that and relaxed again, and kept any form that was over 0.04 eV lower with no O–O or metal–metal bond. A wider search can still find lower ones. A sputtered or ALD film isn't made so, and its structure may differ.", "known_errors": "At 30 sites of ten such defects in three compositions, r²SCAN's search was repeated with up to twice the starts and other random shakes. Of their 55 forms, 51 kept their energy within 0.05 eV. The other four differed by 0.3 to 0.5 eV (20 to 35% of r²SCAN's mean gap), two each way, so a search can miss a lower form. In cells four times as large, relaxed again in r²SCAN at the lower cutoff and with no new search, 55 formation energies moved by 0.13 eV, and 39 levels by 0.12 (root mean squares; both about 9% of that gap). Those of charged added O, of two holes and of two trapped electrons moved by up to 0.5. At the same structures, 16 r²SCAN levels differed in VASP by 0.04 eV, and 47 formation energies by 0.08 (root mean squares; 3 and 6% of that gap).", "lab_check": "No energy or level of this defect in an amorphous film was compared with a measurement, so those and their trends with composition are unchecked. In crystals, the enthalpies of making ZnF₂ and GaF₃ from their metals' oxides and F₂, with O₂ given off, were compared with measured ones, at 298 K and with r²SCAN's harmonic modes. HSE06's were 2.5% off (0.05 eV for each F; a root mean square), within our bar of 0.2 eV, r²SCAN's and DD-PBE0's 3%, and HISS's 6%. HSE06's gap of amorphous InGaZnO₄ is 21% under measured ones, and DD-PBE0's and HISS's are 8 to 9% over.", "cell": {"atoms": "In24 Ga48 O108", "side_Å": 13.1, "film's_density_g/cm³": 5.82}, "site": "cell 2, site 166, an O that was chosen at random, apart from its cell's others", "cell's_gap_eV": {"r²SCAN": 1.99, "HSE06": 3.05, "DD-PBE0": 4.08, "HISS": 4.0, "HSE06, relaxed": 3.09}, "calculated_static_permittivity_in_the_correction": 12.8, "charges": [{"charge": "−1", "starting_structures": "45", "it_is": "a fluoride ion", "its_anions": [{"atom": "F", "its_metals_(and_how_many_O_each_has)": "In at 2.10 Å (5 O), In at 2.10 Å (4 O)", "Bader_charge_e": -0.78}], "from_the_chosen_site_Å": 4.47, "film's_change": {"furthest_move": "In by 0.84 Å", "move_over_0.5_Å": "1 In", "bonds_broken": "1 In–O"}, "atoms_within_3.5_Å_xyz": "F 0.00 0.00 0.00; In -0.73 1.60 -1.15; In 0.66 -1.90 -0.61; O -2.08 -1.67 0.36; O 0.68 -2.16 1.50; O 2.47 -0.97 -0.81; O 0.07 2.74 0.44; O -2.42 1.42 0.21; O 1.02 1.22 -2.43; O -0.11 -1.61 -2.49; Ga -1.10 -2.18 1.94; Ga -3.19 -0.20 0.04; Ga 2.60 0.48 -1.86; O -1.75 0.72 -2.69; O 1.60 1.27 2.81", "its_own_atoms'_wavenumbers_cm⁻¹": [475, 272, 193], "formation_energy_eV": {"r²SCAN": -3.13, "HSE06": -3.21, "DD-PBE0": -3.72, "HISS": -4.0, "HSE06, relaxed": -3.22}, "of_which_the_images'_correction_in_r²SCAN_eV": 0.11, "to_add_for_a_free_energy_eV": {"against": "1 bar of F₂", "100 °C": 0.33, "250 °C": 0.46}}], "note_on_the_runs": "A run of rough relaxations has up to four, with the time of all and the steps of the longest.", "run_times": ["rough r²SCAN relaxations of a search, in our DFT code, 13 runs (180 to 181 atoms): 101 to 1,459 s each on 4 vCPUs (AMD EPYC, Intel Xeon).", "relaxations with a learned potential, and not DFT (181 atoms): 7 s on one shared H100.", "r²SCAN relaxation and single point, in our DFT code, 2 runs (180 to 181 atoms): 206 to 210 s each on 8 vCPUs (AMD EPYC).", "single points in HSE06, DD-PBE0, HISS, with the search for lower states, in our DFT code, 2 runs (180 to 181 atoms): 39 to 41 s each on one H100.", "HSE06 relaxation and single point, in our DFT code, 2 runs (180 to 181 atoms): 23 to 25 s each on one H100.", "r²SCAN force constants by finite differences, in our DFT code, 2 runs (180 to 181 atoms): 259 to 826 s each on 8 vCPUs (AMD EPYC, Intel Xeon).", "the molecule F₂ in each method, with its modes, in our DFT code (2 atoms): 392 s on 8 vCPUs (Intel Xeon).", "rough r²SCAN relaxations of a search, in our DFT code (180 atoms): 43 s on 8 vCPUs (AMD EPYC).", "single points in r²SCAN, HSE06, DD-PBE0, HISS, with the search for lower states, in our DFT code (180 atoms): 136 s on one H100.", "single points in HSE06, with the search for lower states, in our DFT code (180 atoms): 40 s on one H100."]}